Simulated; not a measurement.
{"formula": "Ti2Cr4Zn3C3", "space_group": "C2/c", "property": "electric field gradients and quadrupole couplings", "method": {"name": "r²SCAN", "program": "dft", "known_error": "In our tests on 74 crystals, none a known magnet or with a U, 83 quadrupole couplings lay typically 10% from the measured ones, but small ones can be far off, and in four salts with nearly degenerate d orbitals Fe's Mössbauer splittings were mostly 1.6 to 3 times too large."}, "notes": ["The gradients are for atoms at rest. Vzz is the tensor's principal value of largest size. A coupling is the size of eQVzz/h, for the isotope's tabulated quadrupole moment Q (Stone, IAEA, INDC(NDS)-0833, 2021). A site's number counts its element's sites in the structure's order.", "The gradients are those of the magnetic state, whose order, uneven filling of the orbitals or slight distortion can give a site a gradient or an asymmetry that the structure's symmetry forbids. Where it makes a site's atoms differ, the largest is given. An NQR line leaves out the hyperfine field of that order, which would split it.", "The remaining notes are on the crystal's structure and ground state.", "r²SCAN puts the magnetic metals Cr, Fe and Co too low in energy beside many of their compounds, so one that has been made can seem unstable, most of all where that element is among its competing phases.", "r²SCAN can give a metal moments that are too large, or that the real one lacks, and can choose the wrong order."], "caution": "Some of these results are doubtful; see the notes after them.", "structure": {"cell": {"a": 8.82, "b": 5.091, "c": 13.13, "beta": 103.1}, "sites": [["Ti", "8f", 0.0476, 0.081, 0.9006], ["Cr", "8f", 0.1094, 0.4125, 0.0774], ["Cr", "8f", 0.226, 0.4186, 0.4226], ["Zn", "4e", 0, 0.459, 0.25], ["Zn", "8f", 0.2291, 0.1448, 0.2509], ["C", "4c", 0.25, 0.25, 0], ["C", "8f", 0.0826, 0.2479, 0.5]], "relaxed_in": "r²SCAN", "starting_structure": "a calculated one from the Open Quantum Materials Database"}, "values": {"sites": {"Ti": {"Vzz_1e21_V_per_m2": 2.24, "asymmetry": 0.16, "isotope": "49Ti", "quadrupole_coupling_size_MHz": 13.4, "highest_NQR_line_MHz": 2.86}, "Cr1": {"Vzz_1e21_V_per_m2": 0.63, "asymmetry": 0.8, "isotope": "53Cr", "quadrupole_coupling_size_MHz": 2.29, "highest_NQR_line_MHz": 1.26}, "Cr2": {"Vzz_1e21_V_per_m2": -0.51, "asymmetry": 0.98, "isotope": "53Cr", "quadrupole_coupling_size_MHz": 1.85, "highest_NQR_line_MHz": 1.06}, "Zn1": {"Vzz_1e21_V_per_m2": -6.19, "asymmetry": 0.76, "Vzz_axis": "at 90° to its shortest bond (to Zn)", "isotope": "67Zn", "quadrupole_coupling_size_MHz": 18.3, "highest_NQR_line_MHz": 5.03}, "Zn2": {"Vzz_1e21_V_per_m2": -6.52, "asymmetry": 0.74, "Vzz_axis": "at 89° to its shortest bond (to Zn)", "isotope": "67Zn", "quadrupole_coupling_size_MHz": 19.2, "highest_NQR_line_MHz": 5.31}, "C1": {"Vzz_1e21_V_per_m2": 0.48, "asymmetry": 0.06}, "C2": {"Vzz_1e21_V_per_m2": 0.35, "asymmetry": 0.5}}}, "ground_state": {"method": "r²SCAN", "program": "dft", "energy_above_hull_meV_per_atom": 85, "magnetic_order": "antiferromagnetic"}, "notes_on_the_results": {"notes": ["At Ti, Cr1, Cr2, C1 and C2, a coarser mesh of k-points may change the gradient by up to a quarter, or by 0.04 × 10²¹ V/m² where it is small.", "Where the asymmetry is near 1, Vzz's sign and axis say little."]}, "run_times": {"this_property": ["r²SCAN single point with electric field gradients, 2 runs (24 atoms, spin-polarised): 4.5 min (300 k-points) and 11 min (735 k-points) on 16 vCPUs (Intel Xeon)."]}}